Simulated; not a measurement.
{"step": "CHCO* → CHC* + O*", "covered_by": "O*, 6 in the cell, or 6.0 a nm²", "face": "Rh(111)", "about": "Part of a network of reactions for the thermal atomic layer deposition of Rh on itself. The slab was cut from the crystal at rev-vdW-DF2's lattice (a = 3.811 Å), and is 6.6 Å thick, with its lowest 50% of atoms held. In rev-vdW-DF2's tests of this slab with Cl, CO and an adatom, a finer k-mesh than the energies' moved an energy of adsorption by up to 0.01 eV (0.6%), a wider cell (where the site was the same) by 0.04 eV (2.1%), and more held layers by 0.06 eV (3.0%), where the percentages are of those energies' mean size. The clean slab has no moment in rev-vdW-DF2, but r²SCAN+rVV10 has a magnetic state that is 3 meV an atom lower, which isn't used.", "method": "Plane-wave PAW DFT in our DFT code. rev-vdW-DF2 made the structures and vibrations, from starts that learned potentials proposed, and r²SCAN+rVV10, optB88-vdW and RPBE are single points on those structures. optB88-vdW is close kin to rev-vdW-DF2, so their agreement shows little. RPBE has no dispersion, so it binds large fragments too weakly, to the slab and to each other. A star marks what is adsorbed. Energies are electronic, with no zero-point energy unless they say so. PET-MAD ran with D3 dispersion. The slab is Rh64, with its lowest 32 atoms held, in a cell of 1.01 nm² by 22.5 Å, with a dipole correction. Its k-mesh is 2×2 shifted for structures and 3×3 shifted for energies, which are extrapolated from a Gaussian smearing of 0.2 eV. Each energy had a search for lower electronic states. rev-vdW-DF2's also tested for a magnet, and the other methods have spin only where it found one. In a bond or a structure the slab's atoms are marked (s) and the layer's (l), and z is from the slab's highest atom under the layer alone. Atoms count as bonded within 1.22 times the sum of their covalent radii plus 0.1 Å, and hollows of different stacking aren't told apart. Wavenumbers are with the slab held still, so by the reduced mass the stretch of a bond to one of its atoms is too low, by up to about half where that atom is much the lighter. The layer is held still too, so the stretch of a heavy atom's bond to one of its light atoms can be several times too low. The layer's copies are spectators, and whatever the equation names is added to them. Every structure has that same count, which stay whole on the slab but are arranged anew, and its energy is taken against the layer alone, as its own search arranged it, which needn't be the lowest way. What is added can squeeze the spectators into the rest of a small cell, which can cost more than on a wide face at this coverage. Only a metal atom that is added, bare or in a complex, may bond to spectators, and not if one of its ligands is their like. Any other bond to one counts as another species, and so as another step. Whether such a layer would form, or last at a process's temperature, isn't tested here. Each reactant and product is at its lowest found, in a cell of its own with the whole layer.", "the_layer_alone_in_rev-vdW-DF2": {"copies_by_their_bonds": {"O to 3 Rh": 6}}, "search": "The learned potential PET-MAD began 18 scans and 40 guesses with the bonds half made, tried tops in 112 further arrangements of the spectators, and refined the lowest. DFT tried 3 of its lowest paths, and a lower one may exist. Moves between sites, of the spectators too, are taken to be faster than the step.", "known_errors": ["Against 15 barriers of small molecules on Ru, Rh, Ir and NiAl, derived from measurements (three are those of functionals that match molecular beams, one of them RPBE), the mean absolute error was 0.41 eV (46% of the mean size) in rev-vdW-DF2, 0.50 (55%) in r²SCAN+rVV10, 0.35 (39%) in optB88-vdW and 0.16 (18%) in RPBE. On average rev-vdW-DF2 put the 7 from the gas 0.56 eV (77%) too low, the 5 splittings on the surface 0.29 eV (31%) too low and the 3 recombinations 0.28 eV (22%) too high. In rev-vdW-DF2, 29 differences between them of over 0.2 eV (0.87 on average) were 58% off, and 86% had the right sign. So rev-vdW-DF2 missed our pass mark (0.2 eV and 25%, with differences under 50% off and 85% right in sign). RPBE met it. Trends between faces are barely tested. No measured case had a halogen, a precursor or a large ligand, or was on Mo or a silicide.", "That check is of clean faces. Among spectators only two values were checked, water's binding among O on Ru and CO's barrier to burning among O on Rh (with 0.44 of a layer, against the measured 0.5), and the mean absolute error was 0.18 eV (20% of the mean size) in rev-vdW-DF2, 0.33 (37%) in r²SCAN+rVV10, 0.18 (21%) in optB88-vdW and 0.27 (30%) in RPBE. These are too few for a pass.", "A lower arrangement may exist. A fragment that is no step's reactant has seldom had such a start.", "Of 161 random states and tops on covered faces, a search twice as long from another seed found one lower by over 0.1 eV for 29 (18%), by 1.12 eV at most, and only a higher one for 25. It found one for 1 of the 2 that had none.", "In 14 random cases with no spin in the narrower cells, VASP's r²SCAN+rVV10 gave the saddles' heights over their two ends within 0.008 eV of this program's on average (1.0% of their mean size), and 0.04 eV at worst."], "outcome": "The top is a saddle that was converged on DFT's forces, with a negative curvature along its mode. DFT relaxations from its two sides gave the structures before and after it. Those could stop at 0.05 eV/Å, so either may be a shelf and no true minimum.", "top_above_the_reactants_eV": {"covered": {"rev-vdW-DF2": 2.53, "r²SCAN+rVV10": 2.56, "optB88-vdW": 2.58, "RPBE": 2.76, "range": "0.23 eV, 9% of their mean size (0.05 eV without RPBE)"}, "clean": {"rev-vdW-DF2": 1.83, "r²SCAN+rVV10": 1.81, "optB88-vdW": 1.88, "RPBE": 2.13}}, "top_above_the_products_eV": {"covered": {"rev-vdW-DF2": 1.49, "r²SCAN+rVV10": 1.73, "optB88-vdW": 1.43, "RPBE": 1.34, "range": "0.39 eV, 26% of their mean size (0.30 eV without RPBE)"}, "clean": {"rev-vdW-DF2": 1.61, "r²SCAN+rVV10": 1.78, "optB88-vdW": 1.57, "RPBE": 1.57}}, "reaction_energy_eV": {"covered": {"rev-vdW-DF2": 1.04, "r²SCAN+rVV10": 0.83, "optB88-vdW": 1.15, "RPBE": 1.42, "range": "0.59 eV, 53% of their mean size (0.32 eV without RPBE)", "signs": "agree"}, "clean": {"rev-vdW-DF2": 0.22, "r²SCAN+rVV10": 0.03, "optB88-vdW": 0.32, "RPBE": 0.56}}, "rise_of_the_top_from_the_clean_face_eV": {"rev-vdW-DF2": 1.24, "r²SCAN+rVV10": 1.28, "optB88-vdW": 1.24, "RPBE": 1.31, "range": "0.07 eV, 6% of their mean size (0.04 eV without RPBE)", "signs": "agree"}, "rates": {"about": "By transition-state theory, at kT/h over the highest in free energy of the top and the two sides, with no tunnelling, diffusion or count of equivalent paths. Where two fragments meet, a constant is per site, and is to be multiplied by both coverages. The adsorbate's atoms vibrate harmonically on a rigid slab, with imaginary modes and those under 50 cm⁻¹ raised to that, which understates the entropy of what is loosely bound. They leave out the layer's own vibrations and the entropy of its arrangements.", "°C": [200, 300, 400], "forward": {"rev-vdW-DF2_zero_point_change_to_the_top_eV": -0.07, "rev-vdW-DF2_prefactor_over_the_top_at_300_°C_per_s": "2.3e+12", "log10_rate_constant_per_s": {"rev-vdW-DF2": [-13.9, -9.3, -6.0], "r²SCAN+rVV10": [-14.2, -9.5, -6.3], "optB88-vdW": [-14.4, -9.7, -6.4], "RPBE": [-16.4, -11.3, -7.8], "range": [2.5, 2.0, 1.8], "range_without_RPBE": [0.5, 0.4, 0.4]}}, "backward": {"rev-vdW-DF2_zero_point_change_to_the_top_eV": -0.03, "rev-vdW-DF2_prefactor_over_the_top_at_300_°C_per_s": "8.0e+12", "log10_rate_constant_per_s": {"rev-vdW-DF2": [-2.7, 0.0, 2.0], "r²SCAN+rVV10": [-5.3, -2.1, 0.2], "optB88-vdW": [-2.0, 0.6, 2.5], "RPBE": [-1.1, 1.3, 3.1], "range": [4.2, 3.4, 2.9], "range_without_RPBE": [3.3, 2.7, 2.3]}}}, "in_rev-vdW-DF2": {"apart": {"CHCO*": "C to 2 Rh; C to 1 Rh", "CHC*": "C to 3 Rh (×2)", "O*": "O to 3 Rh"}, "along_the_path": {"before": {"eV_against_the_top_on_the_structures_mesh": -2.03, "parting_C3–O4_Å": 1.26, "bonded": "C to 2 Rh (×2); O to 1 Rh"}, "top": {"eV_against_the_top_on_the_structures_mesh": 0.0, "parting_C3–O4_Å": 1.99, "bonded": "C to 2 Rh; C to 3 Rh; O to 2 Rh"}, "after": {"eV_against_the_top_on_the_structures_mesh": -0.87, "parting_C3–O4_Å": 2.93, "bonded": "C to 2 Rh; C to 3 Rh; O to 3 Rh"}}, "at_the_top": {"bonds_to_the_slab_Å": {"C1–Rh(s)": [2.03, 2.19], "C3–Rh(s)": [1.91, 2.1, 2.42], "O4–Rh(s)": [1.95, 2.05]}, "own_bonds_Å": {"C1–H2": 1.09, "C1–C3": 1.37}, "bader_charge_e": -0.83, "bader_charges_e": {"C1": -0.2, "H2": 0.15, "C3": -0.12, "O4": -0.66}, "work_function_eV": {"the_layer_alone": 6.18, "with_it": 6.0}, "wavenumbers_cm-1": "426i 192 272 299 357 480 499 518 698 903 1318 3113", "to_the_nearest_spectators_Å": ["C1–O(l) 3.19", "O4–O(l) 3.26", "C1–O(l) 4.11"], "structure_Å": "C1 0.00 0.00 1.57; H2 -0.02 -0.65 2.44; C3 0.42 1.28 1.31; O4 2.40 1.31 1.41; Rh(s) -1.15 0.09 -0.11; Rh(s) 1.55 0.06 0.02; Rh(s) 0.15 2.48 -0.15; Rh(s) 2.87 2.44 -0.11; O(l) -1.19 -2.93 1.16; O(l) 4.25 -1.36 1.14; O(l) -3.77 1.57 1.15"}}, "run_times": ["a search for a fragment's layers with the learned potential PET-MAD (84 atoms): 712 s on 16 vCPUs (AMD EPYC).", "anneals by molecular dynamics, and relaxations with a learned potential, and not DFT (70 atoms): 103 s on one shared H100.", "relaxations with a learned potential, and not DFT (70 atoms): 1 s on one shared H100.", "rev-vdW-DF2 relaxation of a slab in our DFT code, 5 runs (70 atoms): 34 to 56 s each on 16 vCPUs (AMD EPYC).", "rev-vdW-DF2 single point on a slab in our DFT code, with a search for lower electronic states, 3 runs (70 to 74 atoms): 15 to 238 s each on 16 vCPUs (AMD EPYC).", "a search for a fragment's poses with the learned potential PET-MAD (68 atoms): 162 s on 16 vCPUs (AMD EPYC).", "a search for a step's saddles with the learned potential PET-MAD, 2 runs (68 to 74 atoms): 526 to 1,050 s each on 16 vCPUs (AMD EPYC, Intel Xeon).", "a search for a fragment's poses among spectators with the learned potential PET-MAD (74 atoms): 276 s on 16 vCPUs (AMD EPYC).", "rev-vdW-DF2 search for a saddle and its ends in our DFT code, with the learned potential PET-MAD choosing the steps (74 atoms): 1,270 s on 16 vCPUs (Intel Xeon).", "r²SCAN+rVV10 single point on a slab in our DFT code, with a search for lower electronic states, 2 runs (70 to 74 atoms): 150 to 251 s each on 16 vCPUs (AMD EPYC, Intel Xeon).", "optB88-vdW single point on a slab in our DFT code, with a search for lower electronic states, 2 runs (70 to 74 atoms): 63 to 65 s each on 16 vCPUs (AMD EPYC, Intel Xeon).", "RPBE single point on a slab in our DFT code, with a search for lower electronic states, 2 runs (70 to 74 atoms): 28 to 32 s each on 16 vCPUs (AMD EPYC).", "rev-vdW-DF2 force constants of an adsorbate by finite differences in our DFT code (74 atoms): 749 s on 16 vCPUs (AMD EPYC)."]}